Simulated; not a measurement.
{"formula": "La5Ge2Bi2", "space_group": "Cmce", "property": "Bader charges", "method": {"name": "r²SCAN+rVV10, with Bader's analysis of the density", "program": "our DFT code", "known_error": "In our tests on over 100 crystals, our DFT code's and VASP's mean charges of an element differed by 0.01 e in the median, and by about 0.3 e at most, in perchlorates, where our DFT code's match a calculation with all the electrons."}, "notes": ["Sites are numbered by element in the order of the structure's list, and are given only where an element's atoms differ by 0.05 e or more.", "A Bader charge is not an oxidation state: in a salt it's usually smaller, and in an alloy it also counts how the atoms share the space.", "Our own script averages the atoms' charges, and gives any maximum of the density on a bond between two like atoms of a non-metal or metalloid to those atoms.", "Electrons between the atoms, as in an electride, count as an atom's unless the density has a maximum there.", "The values leave out spin–orbit coupling."], "caution": "The crystal's structure or ground state is in some doubt; see the notes after the results.", "structure": {"cell": {"a": 16.165, "b": 8.437, "c": 8.467}, "sites": [["La", "4a", 0, 0, 0], ["La", "16g", 0.1267, 0.1644, 0.3376], ["Ge", "8f", 0, 0.1422, 0.6417], ["Bi", "8d", 0.2049, 0, 0]], "relaxed_in": "r²SCAN+rVV10", "starting_structure": "a calculated one from the Alexandria database"}, "values": {"mean_charges_e": {"La": 1.37, "Ge": -1.82, "Bi": -1.61}, "charges_of_unlike_sites_e": {"La1": 1.25, "La2": 1.41}, "mean_basin_volumes_Å3": {"La": 25.6, "Ge": 34.1, "Bi": 46.3}}, "ground_state": {"method": "r²SCAN+rVV10", "program": "our DFT code", "energy_above_hull_meV_per_atom": 31, "magnetic_order": "ferromagnetic", "kind_of_order_is_decided_in_this_method": false}, "notes_on_the_results": {"notes": ["The remaining notes are on the crystal's structure and ground state.", "The magnetic order is undecided, since the lowest states are too close to rank with confidence. DFT often gives a metal weak moments that the real one lacks, so this one's may not be real."]}, "run_times": {"this_property": ["Our DFT code, r²SCAN+rVV10 single point with Bader charges (18 atoms, 144 k-points, spin-polarised): 1.8 min on 16 vCPUs (AMD EPYC)."]}}